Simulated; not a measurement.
{"formula": "V4MoSb4", "space_group": "I4/m", "property": "magnetic moments under pressure", "method": {"name": "r²SCAN, from cells of slightly less and more volume with the shape and atoms relaxed, at 0 K", "program": "dft", "known_error": "In our tests of r²SCAN on three strongly magnetic metals, the net moment's fall with pressure was within 12% of the measured one in two of them, but three times too small in YFe₂, and in 29 crystals whose d ln m/d ln V was 1 or more, another meta-GGA found no magnetic order in half, and typically differed by a factor of two in the rest."}, "notes": ["r²SCAN can give V, Cr or Mn moments that are too large, or that the real metal lacks, and may then make it far too soft. In one test, on ten metals in which a third or more of the atoms were of those elements and had at least 1 μB, three bulk moduli were 24 to 43% below the measured ones, and the rest within 18%.", "The values leave out spin–orbit coupling.", "The remaining notes are on the crystal's structure and ground state.", "r²SCAN can give a metal moments that are too large, or that the real one lacks, and can choose the wrong order."], "caution": "Some of these results are doubtful; see the notes after them.", "values": {"log_moment_slope_with_log_volume": 3.26, "hydrostatic_bulk_modulus_GPa": 59.7}, "structure": {"cell": {"a": 10.113, "c": 3.444}, "sites": [["V", "8h", 0.3166, 0.3895, 0], ["Mo", "2a", 0, 0, 0], ["Sb", "8h", 0.067, 0.287, 0]], "relaxed_in": "r²SCAN", "starting_structure": "a calculated one, made by putting other elements into a structure from the Materials Project or the Crystallography Open Database and relaxing it with the learned potential PET-OMat"}, "ground_state": {"method": "r²SCAN", "program": "dft", "energy_above_hull_meV_per_atom": 60, "magnetic_order": "antiferromagnetic"}, "notes_on_the_results": {"notes": ["With 2% less and more volume (steps of 0.02 in ln V), and the shape and atoms relaxed, in the same magnetic order, the pressure changes by +1.28 and −1.11 GPa, which is a bulk modulus of 59.7 GPa. Each 1% of volume changes a by 0.35% and c by 0.31%.", "The integral of the spin density's size, which is 0.87 μB per atom, changes by −6.67% when squeezed and by +6.37% when stretched, so d ln m/d ln V is 3.26.", "Its elastic constants didn't settle whether the structure is mechanically stable, and these results are for it with its symmetry kept."]}, "run_times": {"this_property": ["r²SCAN relaxation in a fixed cell, 7 runs (18 atoms, 252 k-points, spin-polarised): from 24 s (1 step) to 80 s (3 steps) on 16 vCPUs, summing to 5.8 min."]}}